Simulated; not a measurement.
{"formula": "NbPtCu4", "space_group": "F-43m", "property": "orbital make-up of the electronic states", "method": {"name": "r²SCAN, with Löwdin's projections of the states", "program": "our DFT code", "known_error": "In our tests on 61 crystals, our DFT code and VASP agreed within 0.05 eV on a centre and 1 point on a share nine times in ten, but another choice of orbitals often changes a share by 10 to 60% of itself, and typically moves a centre by 0.1 eV, or by 0.3 for an early metal's d and 0.7 for a metal's p."}, "notes": ["Our DFT code projects the states on free atoms' orbitals, made orthogonal by Löwdin's method, and our own script averages over energy, so counts and shares are approximate.", "A shell's centre is the mean energy of the middle 80% of its filled states, over all its element's atoms, and its marks are the means around their 10% and 90% points. Its count includes its share of the bonds, so a formally empty shell has one too.", "Energies are from the Fermi level, and states are counted down to −12 eV, or −17 for Nb 4d. A shell may have gaps between its marks, so its centre is a mean and needn't be a level. Weight in a distant band can pull a mark far out, and the centre too.", "Densities of states are of both spins, and are converged to about 5%, except beside narrow peaks and in dips. Those at the Fermi level are averaged over about 0.1 eV, so beside a steep edge they take in its tail.", "The rest of the states lies in shells that aren't named, such as most elements' outer s, or in no orbital, as between the atoms. Most metals' empty p shells aren't projected on, so their neighbours' counts and shares take in part of that weight.", "These states are calculated without spin–orbit coupling, which would split Pt 5d."], "structure": {"cell": {"a": 6.756}, "sites": [["Nb", "4a", 0, 0, 0], ["Pt", "4c", 0.25, 0.25, 0.25], ["Cu", "16e", 0.6248, 0.6248, 0.6248]], "relaxed_in": "r²SCAN", "starting_structure": "a calculated one from the Alexandria database"}, "values": {"filled_shells": {"Nb 4d": {"electrons_per_atom": 4.4, "centre_eV": -3.01, "lower_mark_eV": -6.0, "upper_mark_eV": -0.5}, "Pt 5d": {"electrons_per_atom": 9.0, "centre_eV": -3.77, "lower_mark_eV": -5.7, "upper_mark_eV": -1.8}, "Cu 3d": {"electrons_per_atom": 9.7, "centre_eV": -3.39, "lower_mark_eV": -5.0, "upper_mark_eV": -2.0}}, "states_at_the_fermi_level_per_eV_per_atom": 0.65, "mean_states_per_eV_per_atom_in_ranges_from_the_fermi_level": {"−1.5 to 0 eV": 0.48, "−0.3 to 0 eV": 0.55, "0 to 0.3 eV": 0.54, "0 to 1.5 eV": 0.63}, "shares_at_the_fermi_level_percent": {"Nb 4d": 35, "Cu 3d": 16, "Pt 5d": 11, "the rest": 38}, "states_at_the_fermi_level_per_eV_per_atom_of_its_element": {"Nb 4d": 1.38, "Pt 5d": 0.44, "Cu 3d": 0.16}}, "ground_state": {"method": "r²SCAN", "program": "our DFT code", "energy_above_hull_meV_per_atom": 45, "magnetic_order": "none"}, "notes_on_the_results": {"notes": ["Within 1.5 eV of the Fermi level the density of states, per eV and atom and averaged over about 0.1 eV, is highest (1.37) at +0.90 eV. It stays above half of that from +0.63 to +1.08 eV. Within 1.5 eV of the Fermi level it is lowest (0.11) at +0.40 eV."]}, "run_times": {"this_property": ["Our DFT code, r²SCAN single point with density of states (6 atoms, 9×9×9 k-mesh, 17×17×17 k-mesh for the density of states): 29 s on 4 vCPUs (AMD EPYC)."]}}